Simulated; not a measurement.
{"formula": "SrB4O7", "space_group": "Pmn2_1", "property": "relaxed structure and ground state", "method": {"name": "revPBE", "program": "dft", "in_general": "The crystal is relaxed with density functional theory in a plane-wave PAW code, using revPBE, a GGA functional, with spin. DFT starts from a learned potential's guess (PET-MAD or PET-OMat) where that lies near the starting structure, and from the starting structure too where the guess goes far. A few collinear magnetic orders are tried wherever a moment survives, and the relaxation keeps the starting symmetry unless such an order lowers it. All this is at 0 K, for perfectly ordered crystals, without zero-point energy, spin–orbit coupling, a Hubbard U or long-range dispersion forces."}, "structure": {"cell": {"a": 10.909, "b": 4.501, "c": 4.31}, "sites": [["Sr", "2a", 0, 0.2101, 0], ["B", "4b", 0.1218, 0.674, 0.4801], ["B", "4b", 0.2489, 0.8224, 1.0082], ["O", "2a", 0, 0.7661, 0.5855], ["O", "4b", 0.136, 0.7308, 0.1474], ["O", "4b", 0.1427, 0.3586, 0.5494], ["O", "4b", 0.2203, 0.8706, 0.6517]], "relaxed_in": "revPBE", "starting_structure": "a measured one from the Crystallography Open Database", "before_relaxation": {"space_group": "Pmn2_1", "cell": {"a": 10.724, "b": 4.447, "c": 4.239}, "sites": [["Sr", "2a", 0, 0.212, 0], ["B", "4b", 0.122, 0.674, 0.469], ["B", "4b", 0.249, 0.821, 0.995], ["O", "2a", 0, 0.774, 0.576], ["O", "4b", 0.135, 0.726, 0.132], ["O", "4b", 0.141, 0.357, 0.541], ["O", "4b", 0.223, 0.868, 0.636]]}}, "values": {"volume_Å3_per_atom": 8.82, "density_g_per_cm3": 3.81, "formation_energy_eV_per_atom": -2.435, "band_gap_eV": 7.14, "least_direct_gap_eV": 7.49, "magnetic_order": "none"}, "measured": ["Measured at an unlisted temperature: a = 10.724 Å, b = 4.447 Å and c = 4.239 Å (Gaodeng Xuexiao Huaxue Xuebao 22, 154, 2001; COD 1532016). The relaxed volume is 4.7% larger. In the measured cell, the relaxed fractional coordinates put every atom within 0.05 Å of its measured place."], "notes_on_the_results": {"notes": ["Relaxed SrB₄O₇: space group Pmn2_1, 24 atoms in the primitive cell, 8.82 Å³ per atom, 3.81 g/cm³", "Neighbours: Sr has 15 O at 2.58 to 3.22 Å [1 more O at 3.55 Å]. B1 and B2 have 4 O at 1.43 to 1.58 Å. O1 has 2 B at 1.46 Å (130° apart) and 1 Sr at 2.68 Å. O2 has 2 B at 1.43 and 1.46 Å (123° apart) and 2 Sr at 2.69 and 2.85 Å. O3 has 2 B at 1.45 and 1.47 Å (130° apart) and 2 Sr at 2.58 and 2.91 Å. O4 has 3 B (1 at 1.55 and 2 at 1.58 Å) and 2 Sr at 3.14 and 3.22 Å. The shortest Sr–B distance is 3.23 Å.", "Formation energy: −2.435 eV per atom, from fcc Sr (space group Fm-3m, ferromagnetic in revPBE, unlike the real metal), α-rhombohedral B (space group R-3m) and O₂ molecules.", "Magnetism: no moments survive from a start with parallel spins.", "Band gap (revPBE): 7.14 eV, indirect, from a point near k = (0, 0.5, 0.43) to Γ. The least direct gap is 7.49 eV, at Γ. Here k is in the reciprocal axes of the conventional cell."]}, "run_times": {"this_calculation": ["revPBE single point, 2 runs (24 atoms): 17 s (192 k-points) and 19 s (60 k-points, spin-polarised) on 4 vCPUs (AMD EPYC).", "revPBE relaxation (24 atoms, 60 k-points, 7 steps): 16 s on 4 vCPUs (AMD EPYC).", "revPBE single point with band energies (24 atoms, 48 k-points, bands at 87 k-points): 10 s on 16 vCPUs (AMD EPYC).", "revPBE single point with band energies (24 atoms, 48 k-points, bands at 16 k-points): 14 s on 4 vCPUs (AMD EPYC).", "Together these used 7.1 vCPU-minutes."]}}